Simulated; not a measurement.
{"formula": "TaVMn2", "space_group": "P4/mmm", "property": "optical response and colour of a metal", "method": {"name": "r²SCAN", "program": "dft", "known_error": "In our tests on 21 metals, its reflectance near 633 nm missed the measured one by 4 percentage points in the median, but by 19 to 28 in copper, TiN and AuAl₂, and in an earlier test by 38 in VN."}, "notes": ["The spectrum is that of independent particles, without local fields or spin–orbit coupling. The free electrons' damping isn't calculated, but taken as 0.1 eV. The transitions between bands are smeared by 0.1 eV, and their lifetimes, which would smooth peaks and dips, are left out.", "A reflectance is a flat surface's at normal incidence, and the colour is that of its mirror reflection in daylight. They and ε are means over polarisations. The film is free-standing and has that mean ε, and the sunlight is AM1.5G. The sphere is far smaller than the wavelength, and a value for a range is a mean over photon energy. The dip is the lowest clear local minimum from 390 to 750 nm, and its place is only rough.", "The lowest plasmon is taken as the first energy at which ε₁ rises through zero with an ε₂ under 2, or under 5 if that zero is sharp. The strongest peak of energy loss can lie far higher. Over 8 eV ε₁ often grazes zero, so the plasmon can be many eV wide, and another zero could have counted. Its energy hasn't been tested against measurement."], "values": {"unscreened_plasma_energy_of_free_electrons_eV": 4.18, "least_unscreened_plasma_energy_over_polarisations_eV": 4.06, "polarisation_of_plasmon_and_onset": "none, as they are those of the mean ε", "lowest_plasmon_eV": 11.43, "interband_onset_eV": null, "reflectance_percent": {"450 nm": 61, "550 nm": 61, "633 nm": 63, "650 nm": 63}, "permittivity_at_633_nm": {"ε1": 8.0, "ε2": 42}, "dip_in_reflectance": {"wavelength_nm": 470, "reflectance_percent": 60}, "interband_ε2": {"0.5 eV": 12, "0.75 eV": 13, "1 eV": 19, "1.25 eV": 33, "1.5 eV": 43, "2 eV": 41, "3 eV": 34, "5 eV": 15}, "colour_CIELAB": {"L*": 83, "a*": 1, "b*": 0, "C*": 1}, "sunlight_absorbed_by_an_opaque_piece_percent": 39, "daylight_through_a_10_nm_film_percent": 10, "width_of_hyperbolic_range_eV": 0.0, "absorption_of_a_small_sphere_in_water_um2_per_um3": {"400 to 700 nm": 6.9, "700 to 1350 nm": 2.0}, "mean_interband_ε2_from_800_to_2500_nm": 24}, "structure": {"cell": {"a": 2.958, "c": 5.909}, "sites": [["Ta", "1a", 0, 0, 0], ["V", "1b", 0, 0, 0.5], ["Mn", "2h", 0.5, 0.5, 0.2628]], "relaxed_in": "r²SCAN", "starting_structure": "a calculated one from the Alexandria database"}, "ground_state": {"method": "r²SCAN", "program": "dft", "energy_above_hull_meV_per_atom": 88, "magnetic_order": "none"}, "notes_on_the_results": {"notes": ["The free electrons' plasma energy is 4.18 eV (4.2 across c and 4.1 along c). The mean ε₁ first rises through zero at 0.67 eV, but with an ε₂ of 18 that is too damped to count as a plasmon. The lowest zero that is sharp, or has little loss, is the plasmon at 11.43 eV.", "Up to 8 eV, the mean ε₂ of the transitions between bands has a local peak of 53 at 1.7 eV. It is already over 1 at 0.3 eV, the lowest energy that is looked at, so no onset is given. A clear window, in which it stays under 1 just above the plasmon, is looked for only where the plasmon lies under 5 eV.", "Between 0.5 and 5 eV, a small sphere of it in water absorbs with its most prominent peak at 0.66 eV, where its cross-section for each volume is 3.8 μm² per μm³ and ε is −1.6 + 18i for the polarisation that absorbs most. By 5 eV that cross-section has risen further, to 33. The sphere's plasmon needs ε₁ near −3.5 and a small ε₂."]}, "run_times": {"this_property": ["r²SCAN single point with independent-particle optics (4 atoms, 1,152 k-points, 67 bands, k·p interpolation between the k-points): 48 s on 4 vCPUs (AMD EPYC)."]}}